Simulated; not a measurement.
{"material": "amorphous B₀.₈Ti₀.₂O₁.₃₇N₀.₁₅ on Si", "family": "amorphous insulators on silicon, germanium and other cubic channels", "design": {"channel": "Si", "host": "B", "guest": "Ti", "share": 0.2, "nitrogen": 0.1}, "what": "one periodic stack of amorphous B₀.₈Ti₀.₂O₁.₃₇N₀.₁₅ and Si(001), with two interfaces", "formula": "Ti11B44N10O89Si88", "method": "A stack is periodic, with two abrupt interfaces on Si(001), and has no native oxide, interlayer, hydrogen or fixed charge. The insulator has just enough extra anions to take the electrons of the faces' cut bonds. The insulator was melted and quenched between the faces by the learned potential PET-MAD, with every mass set to 25 u, under restraints that keep the channel whole, its back bonds free of anions, the anions apart and the film unpolarised. Then r²SCAN relaxed it for up to about eight steps at one k-point, with the channel's inner planes held, and lined up the two sides by the potentials at their atoms. The insulator's edges are medians over 6 cells of the glass alone, which PET-MAD quenched and r²SCAN relaxed. They are from PBE0 with 1/ε∞ of exact exchange, in one snapshot of PET-MAD's zero-point and 300 K vibrations. The channel's edges are HSE06's at r²SCAN's lattice, with the valence edge raised as spin–orbit coupling raises r²SCAN's. The code is our DFT code, but for the channel's lattice and spin–orbit shift and the glass's ε∞, which are VASP's.", "check_against_measurements": {"summary": "This method failed its check, against internal photoemission from one group on 12 channels and photoemission from seven groups on silicon. Between channels, a change in the insulator's conduction edge over the channel's valence edge was 0.68 eV off (root mean square), where 0.5 was allowed and predicting no change gives 0.70. A change of insulator was 0.69 eV off for electrons, against 0.64, and 0.87 for holes, against 0.92. Without silica, both were about twice as far off as predicting no change. Against internal photoemission, the conduction edges of insulators other than silica lay 0.5 eV too low on silicon, on average, and 0.5 eV too high on germanium. Barriers for holes were 0.7 eV too high on average, and Al₂O₃'s and HfO₂'s on silicon 0.9 to 2.3 eV too high. Nine of the alloy channels weren't compared, SiGe among them. The channel's gap, which the barrier for electrons subtracts, is unchecked, as are the density, the permittivity and the bonds.", "properties": {}}, "caveats": ["The potential feels no long-range field, and it sets where the ions near the interface end up, and so the interface's dipole. Melting eight pairs again in r²SCAN moved their mean barriers by up to 0.7 eV, and the standard errors leave that out.", "A stack has a gap if r²SCAN gives it over 0.3 eV at its one k-point. The others are averaged in, and the mean is unsound if they are the majority.", "By our own rule, a cell is partly crystallised if its cations' strongest Bragg peak is over half a perfect crystal's. Glassy ones have 0.15 to 0.4 of it, and some lie between.", "The hybrid's gaps of these glasses can miss those of real films by about 2 eV either way. Silica's is 9.9 eV against a measured 8.9 (Afanas'ev and Stesmans, 2000)."], "this_stack": {"electron_barrier_ev": 1.201, "hole_barrier_ev": 4.464, "r2scan_gap_at_one_k_point_ev": 0.073}, "mean_of_all_stacks": {"electron_barrier_ev": 1.487, "hole_barrier_ev": 4.179, "percent_with_a_gap": 60.0}, "partly_crystallised": false, "strongest_bragg_peak_of_the_cations": 0.205, "mean_atom_of_the_channel_faces": {"bonds_to_insulator_anions": 2.0, "bonds_to_insulator_cations": 0.0, "bonds_along_the_face": 0.0, "share_with_under_four_bonds": 0.0}, "largest_force_left_ev_angstrom": 0.28, "quench_ps": 13.8, "structure_from_learned_potential": {"lattice_angstrom": [[10.88, 0.0, 0.0], [0.0, 10.88, 0.0], [0.0, 0.0, 34.125]], "sites_fractional": [["Si", 0.9695, 0.9603, 0.3995], ["Si", 0.2748, 0.292, 0.3998], ["Si", 0.0319, 0.5316, 0.4026], ["Si", 0.2295, 0.729, 0.4031], ["Si", 0.5266, 0.0301, 0.3977], ["Si", 0.7354, 0.2281, 0.3992], ["Si", 0.4895, 0.4847, 0.4012], ["Si", 0.7563, 0.7699, 0.3934], ["Si", 0.129, 0.3892, 0.3591], ["Si", 0.3744, 0.1353, 0.3614], ["Si", 0.1255, 0.8685, 0.3605], ["Si", 0.3776, 0.629, 0.3618], ["Si", 0.6277, 0.3743, 0.3603], ["Si", 0.8787, 0.1205, 0.3604], ["Si", 0.6251, 0.8875, 0.3554], ["Si", 0.879, 0.6241, 0.3603], ["Si", 0.004, 0.2526, 0.3211], ["Si", 0.2498, 0.0024, 0.3215], ["Si", 0.0004, 0.749, 0.3191], ["Si", 0.2562, 0.5063, 0.3189], ["Si", 0.501, 0.2523, 0.3193], ["Si", 0.7552, 0.0056, 0.3172], ["Si", 0.4995, 0.752, 0.3197], ["Si", 0.7523, 0.5003, 0.3202], ["Si", 0.125, 0.125, 0.279], ["Si", 0.375, 0.375, 0.279], ["Si", 0.125, 0.625, 0.279], ["Si", 0.375, 0.875, 0.279], ["Si", 0.625, 0.125, 0.279], ["Si", 0.875, 0.375, 0.279], ["Si", 0.625, 0.625, 0.279], ["Si", 0.875, 0.875, 0.279], ["Si", 0.0, 0.0, 0.2391], ["Si", 0.25, 0.25, 0.2391], ["Si", 0.0, 0.5, 0.2391], ["Si", 0.25, 0.75, 0.2391], ["Si", 0.5, 0.0, 0.2391], ["Si", 0.75, 0.25, 0.2391], ["Si", 0.5, 0.5, 0.2391], ["Si", 0.75, 0.75, 0.2391], ["Si", 0.125, 0.375, 0.1993], ["Si", 0.375, 0.125, 0.1993], ["Si", 0.125, 0.875, 0.1993], ["Si", 0.375, 0.625, 0.1993], ["Si", 0.625, 0.375, 0.1993], ["Si", 0.875, 0.125, 0.1993], ["Si", 0.625, 0.875, 0.1993], ["Si", 0.875, 0.625, 0.1993], ["Si", 0.0, 0.25, 0.1594], ["Si", 0.25, 0.0, 0.1594], ["Si", 0.0, 0.75, 0.1594], ["Si", 0.25, 0.5, 0.1594], ["Si", 0.5, 0.25, 0.1594], ["Si", 0.75, 0.0, 0.1594], ["Si", 0.5, 0.75, 0.1594], ["Si", 0.75, 0.5, 0.1594], ["Si", 0.125, 0.125, 0.1196], ["Si", 0.375, 0.375, 0.1196], ["Si", 0.125, 0.625, 0.1196], ["Si", 0.375, 0.875, 0.1196], ["Si", 0.625, 0.125, 0.1196], ["Si", 0.875, 0.375, 0.1196], ["Si", 0.625, 0.625, 0.1196], ["Si", 0.875, 0.875, 0.1196], ["Si", 0.0032, 0.9982, 0.0815], ["Si", 0.2466, 0.2497, 0.0797], ["Si", 0.0, 0.5034, 0.0794], ["Si", 0.2498, 0.7479, 0.0791], ["Si", 0.4974, 0.0006, 0.0792], ["Si", 0.7467, 0.2519, 0.0815], ["Si", 0.5024, 0.4975, 0.0807], ["Si", 0.75, 0.7496, 0.0802], ["Si", 0.1235, 0.3785, 0.0402], ["Si", 0.3674, 0.1221, 0.0396], ["Si", 0.1231, 0.8746, 0.0404], ["Si", 0.3791, 0.621, 0.041], ["Si", 0.6251, 0.3709, 0.0405], ["Si", 0.8713, 0.1232, 0.0459], ["Si", 0.6211, 0.871, 0.0407], ["Si", 0.8763, 0.6274, 0.0396], ["Si", 0.9998, 0.2378, 0.0068], ["Si", 0.2595, 0.9811, 0.9993], ["Si", 0.97, 0.7831, 0.0015], ["Si", 0.2776, 0.475, 0.0025], ["Si", 0.4784, 0.2643, 0.0027], ["Si", 0.7628, 0.9874, 0.0061], ["Si", 0.5276, 0.7182, 0.0018], ["Si", 0.7359, 0.5127, 0.0025], ["N", 0.2185, 0.4564, 0.8027], ["B", 0.9178, 0.5328, 0.7511], ["B", 0.4774, 0.0326, 0.5865], ["O", 0.8299, 0.4719, 0.7719], ["B", 0.0936, 0.0724, 0.7652], ["O", 0.2447, 0.6142, 0.5336], ["O", 0.0504, 0.1308, 0.6688], ["B", 0.9669, 0.9067, 0.7719], ["O", 0.0037, 0.2526, 0.4669], ["Ti", 0.1557, 0.117, 0.6228], ["O", 0.0138, 0.3811, 0.8137], ["B", 0.2393, 0.9325, 0.917], ["O", 0.8901, 0.577, 0.7148], ["B", 0.3946, 0.8255, 0.9533], ["Ti", 0.2158, 0.0581, 0.8403], ["B", 0.3955, 0.8765, 0.4537], ["B", 0.6574, 0.6066, 0.4481], ["O", 0.3844, 0.3846, 0.4148], ["O", 0.6101, 0.5251, 0.834], ["B", 0.3469, 0.9125, 0.78], ["O", 0.6106, 0.8793, 0.8743], ["O", 0.1478, 0.6816, 0.7025], ["B", 0.9291, 0.8227, 0.664], ["O", 0.0276, 0.7424, 0.9596], ["O", 0.5344, 0.9265, 0.5742], ["B", 0.9471, 0.0617, 0.815], ["B", 0.6158, 0.4619, 0.655], ["N", 0.0769, 0.0781, 0.8076], ["O", 0.1564, 0.1598, 0.7448], ["B", 0.9943, 0.7054, 0.9226], ["O", 0.2526, 0.887, 0.7549], ["Ti", 0.8669, 0.3274, 0.7958], ["O", 0.2933, 0.0445, 0.6412], ["O", 0.9382, 0.0126, 0.529], ["O", 0.331, 0.8459, 0.92], ["O", 0.4672, 0.961, 0.4354], ["B", 0.6462, 0.9925, 0.7276], ["B", 0.4425, 0.3279, 0.6545], ["O", 0.0377, 0.5409, 0.7658], ["O", 0.4874, 0.7436, 0.9558], ["B", 0.3019, 0.5361, 0.5585], ["O", 0.9656, 0.6323, 0.5026], ["B", 0.1592, 0.6327, 0.6655], ["O", 0.1885, 0.9562, 0.8816], ["O", 0.298, 0.8187, 0.5801], ["Ti", 0.1588, 0.5292, 0.9148], ["B", 0.2987, 0.5598, 0.795], ["O", 0.532, 0.1967, 0.9635], ["Ti", 0.1542, 0.75, 0.7501], ["O", 0.8478, 0.0511, 0.678], ["B", 0.9241, 0.1918, 0.9319], ["B", 0.9275, 0.3277, 0.4452], ["O", 0.0013, 0.7897, 0.7731], ["O", 0.926, 0.2662, 0.9653], ["O", 0.2102, 0.2487, 0.4405], ["O", 0.6593, 0.712, 0.4249], ["O", 0.9052, 0.8935, 0.5862], ["O", 0.8736, 0.6894, 0.9139], ["O", 0.7624, 0.2505, 0.6686], ["B", 0.0506, 0.4386, 0.678], ["O", 0.8674, 0.8893, 0.9913], ["O", 0.4164, 0.5617, 0.5746], ["O", 0.4986, 0.0905, 0.6214], ["B", 0.7798, 0.5753, 0.6936], ["O", 0.0232, 0.9875, 0.745], ["N", 0.7506, 0.5867, 0.4755], ["O", 0.5427, 0.376, 0.6729], ["O", 0.7038, 0.0609, 0.9689], ["B", 0.461, 0.4959, 0.6059], ["B", 0.8167, 0.3628, 0.6698], ["N", 0.2397, 0.683, 0.6383], ["Ti", 0.8576, 0.407, 0.9163], ["O", 0.1028, 0.138, 0.9908], ["O", 0.6513, 0.8266, 0.8075], ["O", 0.6089, 0.9944, 0.7655], ["B", 0.5702, 0.8896, 0.7848], ["O", 0.8581, 0.8656, 0.4123], ["B", 0.1017, 0.0811, 0.9545], ["O", 0.3082, 0.8062, 0.4365], ["O", 0.8583, 0.8186, 0.6964], ["O", 0.0532, 0.0524, 0.5868], ["O", 0.9654, 0.4426, 0.4357], ["O", 0.8852, 0.1563, 0.8347], ["O", 0.2765, 0.4592, 0.8856], ["B", 0.2771, 0.3636, 0.6011], ["O", 0.4219, 0.5641, 0.8039], ["O", 0.6668, 0.1041, 0.7098], ["O", 0.0242, 0.9979, 0.4425], ["O", 0.7395, 0.3482, 0.8315], ["O", 0.012, 0.92, 0.6612], ["O", 0.8122, 0.2843, 0.4366], ["O", 0.6534, 0.88, 0.7092], ["B", 0.9642, 0.9869, 0.5668], ["O", 0.7833, 0.4614, 0.9609], ["N", 0.1281, 0.6325, 0.4227], ["O", 0.0887, 0.6733, 0.8982], ["O", 0.8897, 0.9615, 0.7997], ["B", 0.8174, 0.1474, 0.8699], ["N", 0.7436, 0.4727, 0.6699], ["O", 0.2486, 0.6667, 0.7828], ["O", 0.0216, 0.4372, 0.9174], ["O", 0.6984, 0.6717, 0.6969], ["B", 0.1249, 0.218, 0.4672], ["N", 0.84, 0.2301, 0.9025], ["Ti", 0.046, 0.2426, 0.715], ["O", 0.5594, 0.5278, 0.4417], ["O", 0.083, 0.5333, 0.6557], ["N", 0.7872, 0.5146, 0.8778], ["B", 0.4988, 0.4827, 0.822], ["O", 0.7584, 0.7278, 0.8569], ["O", 0.3706, 0.8814, 0.9891], ["B", 0.7356, 0.7906, 0.7005], ["B", 0.2695, 0.7511, 0.6096], ["B", 0.397, 0.117, 0.6439], ["B", 0.8589, 0.6092, 0.4878], ["O", 0.9448, 0.3638, 0.6734], ["B", 0.9548, 0.7829, 0.5971], ["B", 0.8053, 0.6455, 0.8823], ["O", 0.3962, 0.2178, 0.6675], ["Ti", 0.1034, 0.7015, 0.5258], ["B", 0.6732, 0.8111, 0.846], ["O", 0.2006, 0.2703, 0.6132], ["O", 0.1584, 0.1352, 0.4963], ["B", 0.6423, 0.9921, 0.8872], ["Ti", 0.395, 0.9034, 0.5444], ["O", 0.454, 0.8475, 0.7799], ["N", 0.391, 0.3918, 0.621], ["O", 0.1379, 0.8576, 0.5105], ["O", 0.0093, 0.0992, 0.928], ["O", 0.4108, 0.8671, 0.4937], ["O", 0.6303, 0.1288, 0.4146], ["B", 0.7585, 0.1372, 0.6851], ["O", 0.2198, 0.5398, 0.9641], ["O", 0.2398, 0.432, 0.57], ["O", 0.1257, 0.3866, 0.7061], ["O", 0.9239, 0.74, 0.6341], ["O", 0.3338, 0.0025, 0.8081], ["Ti", 0.2963, 0.3599, 0.8438], ["O", 0.57, 0.0513, 0.9144], ["O", 0.3775, 0.0625, 0.5625], ["O", 0.3782, 0.3695, 0.9895], ["O", 0.5717, 0.5261, 0.6233], ["Ti", 0.0633, 0.9997, 0.4933], ["B", 0.603, 0.1044, 0.9489], ["B", 0.9671, 0.0326, 0.6703], ["N", 0.2018, 0.9997, 0.9516], ["B", 0.7107, 0.4617, 0.8467], ["O", 0.2536, 0.2077, 0.8595], ["O", 0.633, 0.6163, 0.9944], ["O", 0.9189, 0.2454, 0.7491], ["B", 0.0896, 0.4613, 0.7936], ["O", 0.4585, 0.3674, 0.8325], ["O", 0.7459, 0.0462, 0.8721], ["O", 0.0335, 0.7198, 0.5739]]}, "structure_after_r2scan": {"lattice_angstrom": [[10.88, 0.0, 0.0], [0.0, 10.88, 0.0], [0.0, 0.0, 34.125]], "sites_fractional": [["Si", 0.9716, 0.9565, 0.3976], ["Si", 0.2776, 0.2875, 0.3975], ["Si", 0.0321, 0.5274, 0.3999], ["Si", 0.2304, 0.7265, 0.4001], ["Si", 0.5273, 0.0254, 0.3965], ["Si", 0.7353, 0.224, 0.3972], ["Si", 0.4928, 0.4795, 0.3992], ["Si", 0.7586, 0.7672, 0.3916], ["Si", 0.1305, 0.3845, 0.358], ["Si", 0.3755, 0.1305, 0.3605], ["Si", 0.1265, 0.8672, 0.3589], ["Si", 0.3813, 0.6262, 0.3614], ["Si", 0.6293, 0.3706, 0.3588], ["Si", 0.8808, 0.1182, 0.3598], ["Si", 0.6254, 0.8841, 0.3547], ["Si", 0.8792, 0.6214, 0.3592], ["Si", 0.0038, 0.2512, 0.3202], ["Si", 0.2495, 0.0013, 0.3204], ["Si", 0.9993, 0.748, 0.3183], ["Si", 0.2567, 0.5057, 0.3186], ["Si", 0.5002, 0.2504, 0.3186], ["Si", 0.7548, 0.0043, 0.317], ["Si", 0.4992, 0.7506, 0.319], ["Si", 0.7519, 0.4995, 0.3193], ["Si", 0.125, 0.125, 0.279], ["Si", 0.375, 0.375, 0.279], ["Si", 0.125, 0.625, 0.279], ["Si", 0.375, 0.875, 0.279], ["Si", 0.625, 0.125, 0.279], ["Si", 0.875, 0.375, 0.279], ["Si", 0.625, 0.625, 0.279], ["Si", 0.875, 0.875, 0.279], ["Si", 0.0, 0.0, 0.2391], ["Si", 0.25, 0.25, 0.2391], ["Si", 0.0, 0.5, 0.2391], ["Si", 0.25, 0.75, 0.2391], ["Si", 0.5, 0.0, 0.2391], ["Si", 0.75, 0.25, 0.2391], ["Si", 0.5, 0.5, 0.2391], ["Si", 0.75, 0.75, 0.2391], ["Si", 0.125, 0.375, 0.1993], ["Si", 0.375, 0.125, 0.1993], ["Si", 0.125, 0.875, 0.1993], ["Si", 0.375, 0.625, 0.1993], ["Si", 0.625, 0.375, 0.1993], ["Si", 0.875, 0.125, 0.1993], ["Si", 0.625, 0.875, 0.1993], ["Si", 0.875, 0.625, 0.1993], ["Si", 0.0, 0.25, 0.1594], ["Si", 0.25, 0.0, 0.1594], ["Si", 0.0, 0.75, 0.1594], ["Si", 0.25, 0.5, 0.1594], ["Si", 0.5, 0.25, 0.1594], ["Si", 0.75, 0.0, 0.1594], ["Si", 0.5, 0.75, 0.1594], ["Si", 0.75, 0.5, 0.1594], ["Si", 0.125, 0.125, 0.1196], ["Si", 0.375, 0.375, 0.1196], ["Si", 0.125, 0.625, 0.1196], ["Si", 0.375, 0.875, 0.1196], ["Si", 0.625, 0.125, 0.1196], ["Si", 0.875, 0.375, 0.1196], ["Si", 0.625, 0.625, 0.1196], ["Si", 0.875, 0.875, 0.1196], ["Si", 0.0016, 0.9994, 0.0804], ["Si", 0.2456, 0.2509, 0.0793], ["Si", 0.9998, 0.5037, 0.0792], ["Si", 0.2485, 0.7494, 0.0783], ["Si", 0.4966, 0.0013, 0.0786], ["Si", 0.7459, 0.2525, 0.0809], ["Si", 0.5019, 0.499, 0.0802], ["Si", 0.7483, 0.7506, 0.0799], ["Si", 0.1235, 0.3808, 0.0388], ["Si", 0.367, 0.1248, 0.0386], ["Si", 0.1207, 0.8747, 0.0381], ["Si", 0.3784, 0.6225, 0.0399], ["Si", 0.6248, 0.373, 0.0393], ["Si", 0.8688, 0.1248, 0.0438], ["Si", 0.62, 0.8717, 0.0395], ["Si", 0.8738, 0.627, 0.0393], ["Si", 0.9993, 0.2401, 0.005], ["Si", 0.2586, 0.9842, 0.9981], ["Si", 0.9629, 0.7817, 0.0003], ["Si", 0.2776, 0.4779, 0.0006], ["Si", 0.4766, 0.2691, 0.0018], ["Si", 0.761, 0.9876, 0.004], ["Si", 0.5284, 0.7172, 0.0004], ["Si", 0.7357, 0.514, 0.0005], ["N", 0.234, 0.4932, 0.7933], ["B", 0.9227, 0.5481, 0.745], ["B", 0.4099, 0.0626, 0.5851], ["O", 0.8518, 0.4628, 0.7624], ["B", 0.1368, 0.0234, 0.7611], ["O", 0.2426, 0.6164, 0.531], ["O", 0.0324, 0.149, 0.6612], ["B", 0.9666, 0.8959, 0.7756], ["O", 0.0051, 0.2472, 0.4622], ["Ti", 0.1596, 0.119, 0.6147], ["O", 0.0401, 0.3988, 0.8038], ["B", 0.2538, 0.95, 0.9147], ["O", 0.8769, 0.6143, 0.7146], ["B", 0.3985, 0.8321, 0.9519], ["Ti", 0.2304, 0.0908, 0.8377], ["B", 0.387, 0.8792, 0.4522], ["B", 0.6618, 0.6021, 0.4465], ["O", 0.3855, 0.3818, 0.4125], ["O", 0.6307, 0.5246, 0.8179], ["B", 0.3517, 0.9534, 0.7785], ["O", 0.6269, 0.9094, 0.8732], ["O", 0.116, 0.7314, 0.6977], ["B", 0.919, 0.841, 0.6604], ["O", 0.0076, 0.7294, 0.9577], ["O", 0.4756, 0.9916, 0.5603], ["B", 0.9724, 0.0704, 0.8111], ["B", 0.613, 0.4808, 0.6548], ["N", 0.1005, 0.0682, 0.802], ["O", 0.1662, 0.1241, 0.7358], ["B", 0.9771, 0.7164, 0.9188], ["O", 0.2385, 0.9276, 0.7608], ["Ti", 0.895, 0.3274, 0.7908], ["O", 0.2705, 0.0694, 0.6521], ["O", 0.9287, 0.0129, 0.5247], ["O", 0.3432, 0.8608, 0.9173], ["O", 0.4679, 0.9562, 0.4345], ["B", 0.6449, 0.0171, 0.7186], ["B", 0.4383, 0.3479, 0.6568], ["O", 0.0473, 0.5628, 0.7562], ["O", 0.4876, 0.7464, 0.9543], ["B", 0.2998, 0.5415, 0.5577], ["O", 0.9687, 0.6529, 0.4994], ["B", 0.148, 0.6513, 0.6676], ["O", 0.2162, 0.9866, 0.8787], ["O", 0.306, 0.8101, 0.582], ["Ti", 0.1512, 0.558, 0.9139], ["B", 0.3183, 0.5884, 0.7814], ["O", 0.5365, 0.2047, 0.9629], ["Ti", 0.1334, 0.7687, 0.748], ["O", 0.8264, 0.0699, 0.6575], ["B", 0.9332, 0.2043, 0.9288], ["B", 0.927, 0.3261, 0.4425], ["O", 0.9921, 0.7767, 0.7815], ["O", 0.9309, 0.2741, 0.9627], ["O", 0.2156, 0.2417, 0.4386], ["O", 0.6636, 0.7067, 0.4232], ["O", 0.9015, 0.8859, 0.5799], ["O", 0.8586, 0.7091, 0.9066], ["O", 0.7597, 0.2776, 0.6604], ["B", 0.0516, 0.4401, 0.6822], ["O", 0.865, 0.8903, 0.9879], ["O", 0.4151, 0.5664, 0.5726], ["O", 0.453, 0.1196, 0.6179], ["B", 0.7715, 0.6022, 0.6921], ["O", 0.0359, 0.9456, 0.7444], ["N", 0.7545, 0.5857, 0.4748], ["O", 0.5378, 0.4014, 0.6746], ["O", 0.7017, 0.0567, 0.9657], ["B", 0.4586, 0.505, 0.6051], ["B", 0.8138, 0.3865, 0.6701], ["N", 0.2406, 0.6815, 0.6412], ["Ti", 0.8558, 0.4214, 0.9121], ["O", 0.1008, 0.1385, 0.989], ["O", 0.6371, 0.8599, 0.8055], ["O", 0.6256, 0.0167, 0.7579], ["B", 0.5721, 0.922, 0.7786], ["O", 0.8602, 0.8629, 0.4106], ["B", 0.1035, 0.0861, 0.9522], ["O", 0.3029, 0.8073, 0.4344], ["O", 0.8423, 0.849, 0.6915], ["O", 0.0294, 0.0628, 0.5843], ["O", 0.9646, 0.4415, 0.4338], ["O", 0.9234, 0.1712, 0.8321], ["O", 0.2623, 0.5048, 0.8792], ["B", 0.2742, 0.3735, 0.6021], ["O", 0.4427, 0.5858, 0.789], ["O", 0.668, 0.1274, 0.7006], ["O", 0.0315, 0.989, 0.441], ["O", 0.7661, 0.3538, 0.8259], ["O", 0.9981, 0.9385, 0.6543], ["O", 0.811, 0.284, 0.4342], ["O", 0.6353, 0.9065, 0.699], ["B", 0.9525, 0.9888, 0.5633], ["O", 0.7839, 0.4685, 0.9575], ["N", 0.128, 0.6298, 0.4186], ["O", 0.0765, 0.6975, 0.8948], ["O", 0.8996, 0.9745, 0.799], ["B", 0.8379, 0.1685, 0.8638], ["N", 0.7403, 0.4955, 0.6697], ["O", 0.2694, 0.6891, 0.7633], ["O", 0.0177, 0.4597, 0.9134], ["O", 0.687, 0.6968, 0.6913], ["B", 0.1263, 0.2145, 0.4642], ["N", 0.855, 0.2451, 0.898], ["Ti", 0.0603, 0.2224, 0.7128], ["O", 0.5664, 0.521, 0.4393], ["O", 0.0806, 0.5446, 0.664], ["N", 0.7831, 0.5256, 0.8717], ["B", 0.5098, 0.5038, 0.8114], ["O", 0.734, 0.7325, 0.8501], ["O", 0.3702, 0.8858, 0.9873], ["B", 0.7202, 0.8167, 0.6939], ["B", 0.275, 0.7489, 0.6126], ["B", 0.3728, 0.1421, 0.6487], ["B", 0.8612, 0.6191, 0.4863], ["O", 0.9373, 0.3831, 0.6797], ["B", 0.9524, 0.7829, 0.5958], ["B", 0.791, 0.6578, 0.8764], ["O", 0.3941, 0.2406, 0.6722], ["Ti", 0.1036, 0.7073, 0.527], ["B", 0.6681, 0.835, 0.8432], ["O", 0.2002, 0.2778, 0.6128], ["O", 0.1559, 0.1346, 0.4948], ["B", 0.6581, 0.027, 0.8814], ["Ti", 0.3352, 0.9177, 0.5401], ["O", 0.4533, 0.889, 0.7693], ["N", 0.3877, 0.4048, 0.6219], ["O", 0.148, 0.8712, 0.5172], ["O", 0.0152, 0.1084, 0.9244], ["O", 0.3884, 0.8788, 0.4928], ["O", 0.6304, 0.1252, 0.4128], ["B", 0.7515, 0.1593, 0.6728], ["O", 0.2213, 0.547, 0.9622], ["O", 0.2359, 0.4407, 0.5705], ["O", 0.1336, 0.372, 0.7039], ["O", 0.9185, 0.7485, 0.6332], ["O", 0.3561, 0.0457, 0.8055], ["Ti", 0.2904, 0.4021, 0.8391], ["O", 0.5916, 0.0938, 0.9077], ["O", 0.2838, 0.0664, 0.5747], ["O", 0.3767, 0.3722, 0.986], ["O", 0.5711, 0.536, 0.621], ["Ti", 0.0599, 0.0007, 0.4922], ["B", 0.6107, 0.1189, 0.9463], ["B", 0.9497, 0.0539, 0.6575], ["N", 0.2049, 0.0059, 0.9495], ["B", 0.7238, 0.4674, 0.8381], ["O", 0.2411, 0.2498, 0.8517], ["O", 0.6328, 0.6163, 0.9905], ["O", 0.935, 0.2259, 0.7483], ["B", 0.1069, 0.4866, 0.7839], ["O", 0.4527, 0.4047, 0.8286], ["O", 0.754, 0.0776, 0.8607], ["O", 0.0363, 0.7152, 0.5751]]}, "definitions": "The barrier for holes is the channel's valence edge less the insulator's, and that for electrons is the insulator's conduction edge less the channel's. By our own rule, the glass's valence edge passes over one filled level for every 20 anions, which in oxides usually puts it 0.2 to 0.7 eV under the highest, and with nitrogen can put it further. Its conduction edge passes over up to as many empty levels that are spread over fewer than ten atoms.", "run_times": ["r²SCAN and HSE06 on the channel's crystal in our DFT code (8 atoms): 26 s on 16 vCPUs (Intel Xeon).", "melt, quench and vibrations of the glass with PET-MAD, 6 runs (126 atoms): 2,942 to 3,735 s each on 4 vCPUs (AMD EPYC).", "r²SCAN relaxation of the glass in our DFT code, 6 runs (126 atoms): 288 to 784 s each on 16 vCPUs (AMD EPYC, Intel Xeon).", "levels of the glass in our DFT code, once with HSE06 and twice with dielectric-dependent PBE0, 6 runs (126 atoms): 261 to 479 s each on 16 vCPUs (AMD EPYC, Intel Xeon).", "melt and quench of the insulator on the channel with PET-MAD, 10 runs (242 atoms): 743 to 1,336 s each on 16 vCPUs (AMD EPYC, Intel Xeon).", "r²SCAN relaxation of the stack in our DFT code, 10 runs (242 atoms): 150 to 382 s each on 16 vCPUs (AMD EPYC, Intel Xeon)."]}